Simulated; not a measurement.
{"material": "amorphous Nb₀.₉Y₀.₁O₂.₄ on InAs", "family": "amorphous insulators on silicon, germanium and other cubic channels", "design": {"channel": "InAs", "host": "Nb", "guest": "Y", "share": 0.1, "nitrogen": 0}, "what": "one periodic stack of amorphous Nb₀.₉Y₀.₁O₂.₄ and InAs(001), with two interfaces", "formula": "In48Nb38Y4As40O113", "method": "A stack is periodic, with two abrupt interfaces on InAs(001), and has no native oxide, interlayer, hydrogen or fixed charge. Both of the channel's faces end in In. The insulator has just enough extra anions to take the electrons of the faces' cut bonds. The insulator was melted and quenched between the faces by the learned potential PET-MAD, with every mass set to 25 u, under restraints that keep the channel whole, its back bonds free of anions, the anions apart and the film unpolarised. Then r²SCAN relaxed it for up to about eight steps at one k-point, with the channel's inner planes held, and lined up the two sides by the potentials at their atoms. The insulator's edges are medians over 6 cells of the glass alone, which PET-MAD quenched and r²SCAN relaxed. They are from PBE0 with 1/ε∞ of exact exchange, in one snapshot of PET-MAD's zero-point and 300 K vibrations. The channel's edges are HSE06's at r²SCAN's lattice, with the valence edge raised as spin–orbit coupling raises r²SCAN's. The code is our DFT code, but for the channel's lattice and spin–orbit shift and the glass's ε∞, which are VASP's.", "check_against_measurements": {"summary": "This method failed its check, against internal photoemission from one group on 12 channels and photoemission from seven groups on silicon. Between channels, a change in the insulator's conduction edge over the channel's valence edge was 0.68 eV off (root mean square), where 0.5 was allowed and predicting no change gives 0.70. A change of insulator was 0.69 eV off for electrons, against 0.64, and 0.87 for holes, against 0.92. Without silica, both were about twice as far off as predicting no change. Against internal photoemission, the conduction edges of insulators other than silica lay 0.5 eV too low on silicon, on average, and 0.5 eV too high on germanium. Barriers for holes were 0.7 eV too high on average, and Al₂O₃'s and HfO₂'s on silicon 0.9 to 2.3 eV too high. Nine of the alloy channels weren't compared, SiGe among them. The channel's gap, which the barrier for electrons subtracts, is unchecked, as are the density, the permittivity and the bonds.", "properties": {}}, "caveats": ["The potential feels no long-range field, and it sets where the ions near the interface end up, and so the interface's dipole. Melting eight pairs again in r²SCAN moved their mean barriers by up to 0.7 eV, and the standard errors leave that out.", "A stack has a gap if r²SCAN gives it over 0.3 eV at its one k-point. The others are averaged in, and the mean is unsound if they are the majority.", "By our own rule, a cell is partly crystallised if its cations' strongest Bragg peak is over half a perfect crystal's. Glassy ones have 0.15 to 0.4 of it, and some lie between.", "The hybrid's gaps of these glasses can miss those of real films by about 2 eV either way. Silica's is 9.9 eV against a measured 8.9 (Afanas'ev and Stesmans, 2000)."], "this_stack": {"electron_barrier_ev": 2.081, "hole_barrier_ev": 3.194, "r2scan_gap_at_one_k_point_ev": 1.111}, "mean_of_all_stacks": {"electron_barrier_ev": 2.143, "hole_barrier_ev": 3.132, "percent_with_a_gap": 100.0}, "partly_crystallised": false, "strongest_bragg_peak_of_the_cations": 0.178, "mean_atom_of_the_channel_faces": {"bonds_to_insulator_anions": 2.5, "bonds_to_insulator_cations": 0.125, "bonds_along_the_face": 0.0, "share_with_under_four_bonds": 0.0}, "largest_force_left_ev_angstrom": 0.107, "quench_ps": 14.1, "structure_from_learned_potential": {"lattice_angstrom": [[12.219, 0.0, 0.0], [0.0, 12.219, 0.0], [0.0, 0.0, 37.652]], "sites_fractional": [["In", 0.0081, 0.069, 0.4049], ["In", 0.2566, 0.2242, 0.4084], ["In", 0.0183, 0.5081, 0.3972], ["In", 0.2219, 0.7641, 0.3969], ["In", 0.4911, 0.9623, 0.409], ["In", 0.7058, 0.3002, 0.4118], ["In", 0.5145, 0.5466, 0.4012], ["In", 0.7406, 0.7493, 0.4162], ["As", 0.138, 0.3623, 0.3656], ["As", 0.3865, 0.1122, 0.3664], ["As", 0.0989, 0.9006, 0.3646], ["As", 0.3665, 0.6399, 0.3614], ["As", 0.6098, 0.3947, 0.3593], ["As", 0.8526, 0.16, 0.3673], ["As", 0.6369, 0.8716, 0.3673], ["As", 0.8679, 0.6311, 0.3681], ["In", 0.9984, 0.2515, 0.3248], ["In", 0.2505, 0.0016, 0.3252], ["In", 0.9954, 0.751, 0.3254], ["In", 0.2507, 0.4975, 0.3244], ["In", 0.4958, 0.2458, 0.3241], ["In", 0.7569, 0.0082, 0.3265], ["In", 0.5064, 0.7561, 0.3239], ["In", 0.7559, 0.5053, 0.3236], ["As", 0.125, 0.125, 0.284], ["As", 0.375, 0.375, 0.284], ["As", 0.125, 0.625, 0.284], ["As", 0.375, 0.875, 0.284], ["As", 0.625, 0.125, 0.284], ["As", 0.875, 0.375, 0.284], ["As", 0.625, 0.625, 0.284], ["As", 0.875, 0.875, 0.284], ["In", 0.0, 0.0, 0.2434], ["In", 0.25, 0.25, 0.2434], ["In", 0.0, 0.5, 0.2434], ["In", 0.25, 0.75, 0.2434], ["In", 0.5, 0.0, 0.2434], ["In", 0.75, 0.25, 0.2434], ["In", 0.5, 0.5, 0.2434], ["In", 0.75, 0.75, 0.2434], ["As", 0.125, 0.375, 0.2028], ["As", 0.375, 0.125, 0.2028], ["As", 0.125, 0.875, 0.2028], ["As", 0.375, 0.625, 0.2028], ["As", 0.625, 0.375, 0.2028], ["As", 0.875, 0.125, 0.2028], ["As", 0.625, 0.875, 0.2028], ["As", 0.875, 0.625, 0.2028], ["In", 0.0, 0.25, 0.1623], ["In", 0.25, 0.0, 0.1623], ["In", 0.0, 0.75, 0.1623], ["In", 0.25, 0.5, 0.1623], ["In", 0.5, 0.25, 0.1623], ["In", 0.75, 0.0, 0.1623], ["In", 0.5, 0.75, 0.1623], ["In", 0.75, 0.5, 0.1623], ["As", 0.125, 0.125, 0.1217], ["As", 0.375, 0.375, 0.1217], ["As", 0.125, 0.625, 0.1217], ["As", 0.375, 0.875, 0.1217], ["As", 0.625, 0.125, 0.1217], ["As", 0.875, 0.375, 0.1217], ["As", 0.625, 0.625, 0.1217], ["As", 0.875, 0.875, 0.1217], ["In", 0.9955, 0.0016, 0.0813], ["In", 0.2556, 0.2443, 0.0834], ["In", 0.0044, 0.4996, 0.0789], ["In", 0.2494, 0.7513, 0.082], ["In", 0.4999, 0.9967, 0.0817], ["In", 0.7534, 0.2487, 0.082], ["In", 0.5036, 0.5017, 0.0805], ["In", 0.7542, 0.7469, 0.0801], ["As", 0.1387, 0.3648, 0.0417], ["As", 0.3691, 0.1172, 0.0418], ["As", 0.1091, 0.8625, 0.0424], ["As", 0.3839, 0.6384, 0.041], ["As", 0.6384, 0.3788, 0.0404], ["As", 0.8708, 0.1237, 0.0391], ["As", 0.6291, 0.879, 0.0409], ["As", 0.8789, 0.6276, 0.0368], ["In", 0.9958, 0.2534, 0.9982], ["In", 0.2244, 0.9954, 0.0049], ["In", 0.9758, 0.7734, 0.9898], ["In", 0.2865, 0.4822, 0.0054], ["In", 0.5257, 0.2239, 0.01], ["In", 0.726, 0.0161, 0.9965], ["In", 0.5243, 0.7466, 0.9978], ["In", 0.7948, 0.4662, 0.9965], ["O", 0.6481, 0.6143, 0.4339], ["O", 0.4807, 0.4564, 0.5004], ["O", 0.6421, 0.4054, 0.6894], ["O", 0.839, 0.8254, 0.4538], ["Nb", 0.7214, 0.5482, 0.761], ["Nb", 0.4883, 0.4233, 0.8025], ["Y", 0.1846, 0.0611, 0.8536], ["O", 0.9242, 0.5551, 0.7535], ["Nb", 0.5298, 0.1683, 0.9229], ["O", 0.4765, 0.0574, 0.4538], ["O", 0.1352, 0.6212, 0.4149], ["O", 0.9737, 0.436, 0.9878], ["O", 0.7767, 0.0489, 0.9402], ["O", 0.5894, 0.4765, 0.9175], ["O", 0.3308, 0.9164, 0.9698], ["O", 0.9277, 0.921, 0.5071], ["O", 0.7026, 0.4663, 0.5026], ["O", 0.702, 0.2555, 0.8067], ["O", 0.3894, 0.8373, 0.9004], ["O", 0.2103, 0.536, 0.4916], ["O", 0.8193, 0.2949, 0.9734], ["O", 0.8159, 0.3967, 0.4396], ["Nb", 0.5891, 0.8525, 0.4962], ["Nb", 0.8125, 0.8932, 0.9251], ["O", 0.8918, 0.4001, 0.5192], ["O", 0.1864, 0.5379, 0.9646], ["Nb", 0.8878, 0.7708, 0.5025], ["O", 0.5942, 0.6832, 0.5055], ["O", 0.1116, 0.2004, 0.82], ["Nb", 0.5507, 0.8344, 0.9003], ["O", 0.5123, 0.2929, 0.9598], ["O", 0.5624, 0.4295, 0.4403], ["Y", 0.0454, 0.3034, 0.8703], ["O", 0.0992, 0.3307, 0.937], ["O", 0.8808, 0.0985, 0.8243], ["O", 0.1991, 0.9907, 0.9113], ["O", 0.4293, 0.5045, 0.9739], ["O", 0.8465, 0.9246, 0.7753], ["O", 0.8761, 0.7817, 0.7143], ["O", 0.0562, 0.1271, 0.8906], ["O", 0.7401, 0.1036, 0.7565], ["Nb", 0.771, 0.407, 0.5544], ["O", 0.3706, 0.4968, 0.828], ["Nb", 0.9048, 0.6119, 0.9005], ["O", 0.2348, 0.2479, 0.8874], ["O", 0.3326, 0.4379, 0.7616], ["O", 0.8931, 0.0567, 0.4458], ["O", 0.0291, 0.7094, 0.4974], ["O", 0.7539, 0.6988, 0.7784], ["O", 0.7979, 0.2704, 0.6594], ["O", 0.1335, 0.1397, 0.4295], ["Nb", 0.4552, 0.4199, 0.9351], ["O", 0.97, 0.7082, 0.8673], ["O", 0.1828, 0.6691, 0.8307], ["Nb", 0.3251, 0.3669, 0.8621], ["O", 0.5267, 0.089, 0.7957], ["O", 0.3048, 0.335, 0.9645], ["O", 0.4256, 0.8127, 0.5043], ["Nb", 0.5904, 0.555, 0.4808], ["O", 0.445, 0.2854, 0.8995], ["O", 0.8039, 0.5232, 0.9434], ["O", 0.5514, 0.9845, 0.52], ["O", 0.9571, 0.3933, 0.7068], ["O", 0.3494, 0.4678, 0.9008], ["O", 0.5562, 0.8243, 0.9495], ["Nb", 0.8131, 0.9929, 0.4799], ["Nb", 0.7247, 0.2425, 0.6114], ["O", 0.5867, 0.4238, 0.8374], ["O", 0.5207, 0.3139, 0.7672], ["Nb", 0.8134, 0.209, 0.9329], ["O", 0.1788, 0.436, 0.7027], ["O", 0.596, 0.6908, 0.8927], ["O", 0.5784, 0.1402, 0.8714], ["Nb", 0.288, 0.3573, 0.7234], ["Nb", 0.8162, 0.3911, 0.6888], ["O", 0.9598, 0.1412, 0.954], ["O", 0.9309, 0.3647, 0.8272], ["O", 0.0081, 0.4901, 0.899], ["Nb", 0.8806, 0.0909, 0.7786], ["O", 0.3557, 0.306, 0.4458], ["O", 0.3613, 0.8507, 0.4186], ["Nb", 0.9174, 0.3925, 0.7778], ["Nb", 0.128, 0.6237, 0.4685], ["O", 0.9214, 0.2439, 0.7658], ["O", 0.5831, 0.2391, 0.6382], ["O", 0.5049, 0.008, 0.9162], ["O", 0.4005, 0.3291, 0.6904], ["O", 0.8463, 0.3373, 0.5902], ["O", 0.5423, 0.8151, 0.4484], ["O", 0.6563, 0.3169, 0.5677], ["Nb", 0.0501, 0.0309, 0.9319], ["O", 0.5904, 0.1887, 0.7172], ["O", 0.2398, 0.0467, 0.7942], ["Nb", 0.2353, 0.2326, 0.939], ["Nb", 0.8626, 0.4787, 0.4774], ["O", 0.7877, 0.4819, 0.8014], ["O", 0.5753, 0.5309, 0.7718], ["O", 0.6718, 0.2417, 0.9184], ["Nb", 0.0582, 0.5282, 0.7261], ["O", 0.6963, 0.9, 0.894], ["O", 0.828, 0.6278, 0.4832], ["O", 0.363, 0.131, 0.9388], ["Nb", 0.0574, 0.4859, 0.9495], ["O", 0.4027, 0.2944, 0.8269], ["O", 0.9826, 0.5851, 0.5964], ["O", 0.1556, 0.6095, 0.7502], ["O", 0.0725, 0.4199, 0.7713], ["Nb", 0.6753, 0.6009, 0.928], ["O", 0.7327, 0.8447, 0.5128], ["Nb", 0.147, 0.1427, 0.776], ["O", 0.8746, 0.7393, 0.553], ["Nb", 0.3487, 0.9657, 0.9245], ["O", 0.7765, 0.4016, 0.7419], ["O", 0.6652, 0.9659, 0.4612], ["O", 0.7393, 0.1114, 0.5016], ["O", 0.8311, 0.5104, 0.6583], ["O", 0.7525, 0.1119, 0.5997], ["Y", 0.7568, 0.3743, 0.8501], ["O", 0.0052, 0.6196, 0.6877], ["O", 0.5356, 0.9049, 0.8501], ["Nb", 0.8599, 0.6492, 0.5927], ["O", 0.0589, 0.9135, 0.9646], ["Nb", 0.6201, 0.1904, 0.7726], ["O", 0.1168, 0.899, 0.8434], ["O", 0.8035, 0.727, 0.9199], ["O", 0.6092, 0.2324, 0.4517], ["O", 0.031, 0.0551, 0.7609], ["Nb", 0.5527, 0.2888, 0.684], ["O", 0.9431, 0.9368, 0.9056], ["O", 0.7534, 0.5448, 0.5757], ["O", 0.5936, 0.1104, 0.9749], ["Nb", 0.579, 0.103, 0.4872], ["O", 0.7892, 0.5449, 0.8779], ["O", 0.8716, 0.2819, 0.8938], ["O", 0.161, 0.1235, 0.9679], ["O", 0.8277, 0.7229, 0.6384], ["Nb", 0.4966, 0.0476, 0.844], ["O", 0.7407, 0.6068, 0.7125], ["O", 0.828, 0.8676, 0.9753], ["Nb", 0.4808, 0.3288, 0.4709], ["Nb", 0.8566, 0.6549, 0.6819], ["O", 0.4952, 0.2193, 0.5075], ["O", 0.2305, 0.746, 0.4589], ["Y", 0.2104, 0.52, 0.7994], ["O", 0.4392, 0.6165, 0.4533], ["O", 0.3581, 0.0494, 0.8637], ["Nb", 0.071, 0.7634, 0.8332], ["O", 0.0027, 0.7583, 0.7885], ["O", 0.2251, 0.2271, 0.7402], ["O", 0.9922, 0.6392, 0.9472], ["Nb", 0.8703, 0.7848, 0.7635], ["Nb", 0.3892, 0.7583, 0.4608], ["O", 0.6304, 0.63, 0.9728], ["O", 0.1837, 0.4055, 0.8454], ["O", 0.0028, 0.5115, 0.456]]}, "structure_after_r2scan": {"lattice_angstrom": [[12.219, 0.0, 0.0], [0.0, 12.219, 0.0], [0.0, 0.0, 37.652]], "sites_fractional": [["In", 0.0114, 0.0544, 0.4036], ["In", 0.2517, 0.2212, 0.409], ["In", 0.0123, 0.5051, 0.3968], ["In", 0.2301, 0.7509, 0.398], ["In", 0.4846, 0.9586, 0.4054], ["In", 0.7045, 0.2872, 0.4126], ["In", 0.5195, 0.5245, 0.4026], ["In", 0.7228, 0.7416, 0.4216], ["As", 0.1352, 0.3602, 0.3661], ["As", 0.3812, 0.111, 0.366], ["As", 0.1056, 0.889, 0.3655], ["As", 0.372, 0.6264, 0.3627], ["As", 0.6154, 0.3838, 0.3586], ["As", 0.8537, 0.1505, 0.3684], ["As", 0.6375, 0.8644, 0.3679], ["As", 0.8628, 0.6318, 0.3697], ["In", 0.9954, 0.2483, 0.3255], ["In", 0.247, 0.9975, 0.3251], ["In", 0.9929, 0.7471, 0.3261], ["In", 0.2483, 0.4949, 0.3247], ["In", 0.4938, 0.2429, 0.324], ["In", 0.7549, 0.0041, 0.3271], ["In", 0.5035, 0.7517, 0.3249], ["In", 0.7568, 0.5055, 0.3243], ["As", 0.125, 0.125, 0.284], ["As", 0.375, 0.375, 0.284], ["As", 0.125, 0.625, 0.284], ["As", 0.375, 0.875, 0.284], ["As", 0.625, 0.125, 0.284], ["As", 0.875, 0.375, 0.284], ["As", 0.625, 0.625, 0.284], ["As", 0.875, 0.875, 0.284], ["In", 0.0, 0.0, 0.2434], ["In", 0.25, 0.25, 0.2434], ["In", 0.0, 0.5, 0.2434], ["In", 0.25, 0.75, 0.2434], ["In", 0.5, 0.0, 0.2434], ["In", 0.75, 0.25, 0.2434], ["In", 0.5, 0.5, 0.2434], ["In", 0.75, 0.75, 0.2434], ["As", 0.125, 0.375, 0.2028], ["As", 0.375, 0.125, 0.2028], ["As", 0.125, 0.875, 0.2028], ["As", 0.375, 0.625, 0.2028], ["As", 0.625, 0.375, 0.2028], ["As", 0.875, 0.125, 0.2028], ["As", 0.625, 0.875, 0.2028], ["As", 0.875, 0.625, 0.2028], ["In", 0.0, 0.25, 0.1623], ["In", 0.25, 0.0, 0.1623], ["In", 0.0, 0.75, 0.1623], ["In", 0.25, 0.5, 0.1623], ["In", 0.5, 0.25, 0.1623], ["In", 0.75, 0.0, 0.1623], ["In", 0.5, 0.75, 0.1623], ["In", 0.75, 0.5, 0.1623], ["As", 0.125, 0.125, 0.1217], ["As", 0.375, 0.375, 0.1217], ["As", 0.125, 0.625, 0.1217], ["As", 0.375, 0.875, 0.1217], ["As", 0.625, 0.125, 0.1217], ["As", 0.875, 0.375, 0.1217], ["As", 0.625, 0.625, 0.1217], ["As", 0.875, 0.875, 0.1217], ["In", 0.9953, 0.0011, 0.0808], ["In", 0.2523, 0.2479, 0.0831], ["In", 0.0028, 0.501, 0.0788], ["In", 0.2455, 0.7553, 0.0814], ["In", 0.4989, 0.9976, 0.0818], ["In", 0.7511, 0.2503, 0.0814], ["In", 0.5004, 0.5034, 0.0806], ["In", 0.7535, 0.7477, 0.0797], ["As", 0.1331, 0.3648, 0.0404], ["As", 0.3716, 0.1229, 0.0416], ["As", 0.1067, 0.8642, 0.0398], ["As", 0.3783, 0.6372, 0.0405], ["As", 0.6353, 0.3823, 0.0397], ["As", 0.864, 0.1199, 0.0383], ["As", 0.6234, 0.8765, 0.0402], ["As", 0.877, 0.6269, 0.0354], ["In", 0.9917, 0.2481, 0.9994], ["In", 0.2262, 0.0058, 0.0063], ["In", 0.9653, 0.773, 0.9882], ["In", 0.2793, 0.4824, 0.004], ["In", 0.5261, 0.2279, 0.008], ["In", 0.7183, 0.0115, 0.9949], ["In", 0.5198, 0.7395, 0.9977], ["In", 0.7889, 0.4651, 0.995], ["O", 0.6573, 0.5861, 0.4346], ["O", 0.4904, 0.4274, 0.5009], ["O", 0.6247, 0.4098, 0.6902], ["O", 0.8382, 0.7981, 0.4586], ["Nb", 0.7146, 0.5416, 0.7609], ["Nb", 0.4781, 0.4245, 0.8011], ["Y", 0.1715, 0.0616, 0.8531], ["O", 0.9159, 0.55, 0.7573], ["Nb", 0.5205, 0.1642, 0.9218], ["O", 0.4889, 0.028, 0.4544], ["O", 0.1323, 0.6145, 0.4144], ["O", 0.964, 0.4241, 0.9848], ["O", 0.7712, 0.0472, 0.9403], ["O", 0.5824, 0.4734, 0.9161], ["O", 0.3198, 0.9203, 0.9691], ["O", 0.932, 0.8907, 0.5112], ["O", 0.7125, 0.4321, 0.5024], ["O", 0.6869, 0.2528, 0.8059], ["O", 0.3782, 0.8353, 0.9004], ["O", 0.2144, 0.5126, 0.4894], ["O", 0.7926, 0.2932, 0.9729], ["O", 0.8251, 0.3762, 0.4382], ["Nb", 0.5993, 0.8262, 0.4992], ["Nb", 0.8043, 0.8911, 0.9236], ["O", 0.9041, 0.3677, 0.5179], ["O", 0.175, 0.5373, 0.964], ["Nb", 0.8915, 0.7384, 0.5075], ["O", 0.5993, 0.6511, 0.5068], ["O", 0.0944, 0.1991, 0.8201], ["Nb", 0.5393, 0.8328, 0.9008], ["O", 0.5055, 0.2919, 0.9575], ["O", 0.5701, 0.4008, 0.4404], ["Y", 0.0347, 0.3036, 0.8705], ["O", 0.0961, 0.3337, 0.9331], ["O", 0.8587, 0.1022, 0.8245], ["O", 0.1847, 0.9928, 0.9115], ["O", 0.4211, 0.5048, 0.9719], ["O", 0.8162, 0.9283, 0.7763], ["O", 0.8471, 0.7891, 0.7128], ["O", 0.041, 0.1272, 0.8898], ["O", 0.7311, 0.1121, 0.7532], ["Nb", 0.7822, 0.3709, 0.5526], ["O", 0.3618, 0.495, 0.8269], ["Nb", 0.8961, 0.6101, 0.898], ["O", 0.2261, 0.2399, 0.8855], ["O", 0.321, 0.4352, 0.7606], ["O", 0.9061, 0.0195, 0.4455], ["O", 0.0353, 0.687, 0.4981], ["O", 0.7388, 0.696, 0.7756], ["O", 0.785, 0.2899, 0.6593], ["O", 0.1331, 0.1289, 0.4289], ["Nb", 0.4462, 0.4198, 0.9331], ["O", 0.9583, 0.706, 0.864], ["O", 0.1676, 0.6718, 0.8271], ["Nb", 0.3173, 0.3607, 0.8617], ["O", 0.5166, 0.0828, 0.7937], ["O", 0.2979, 0.3349, 0.9625], ["O", 0.4355, 0.7881, 0.5042], ["Nb", 0.6003, 0.5258, 0.4815], ["O", 0.4324, 0.2847, 0.8982], ["O", 0.7983, 0.5214, 0.9419], ["O", 0.5616, 0.9599, 0.5215], ["O", 0.9401, 0.4099, 0.7034], ["O", 0.3443, 0.4697, 0.8981], ["O", 0.5445, 0.8213, 0.9497], ["Nb", 0.8282, 0.9612, 0.4808], ["Nb", 0.7206, 0.2278, 0.6127], ["O", 0.575, 0.422, 0.8364], ["O", 0.5084, 0.3131, 0.7662], ["Nb", 0.8006, 0.2093, 0.933], ["O", 0.1644, 0.4372, 0.7036], ["O", 0.5869, 0.69, 0.8929], ["O", 0.5574, 0.1345, 0.8695], ["Nb", 0.2733, 0.3545, 0.7229], ["Nb", 0.798, 0.4129, 0.6871], ["O", 0.9508, 0.1488, 0.9536], ["O", 0.9166, 0.3621, 0.828], ["O", 0.9991, 0.4896, 0.8969], ["Nb", 0.8643, 0.0929, 0.7789], ["O", 0.3619, 0.2824, 0.447], ["O", 0.3747, 0.8332, 0.4194], ["Nb", 0.9071, 0.3899, 0.7788], ["Nb", 0.1346, 0.6067, 0.4681], ["O", 0.9197, 0.242, 0.7657], ["O", 0.5751, 0.2404, 0.6383], ["O", 0.4942, 0.0041, 0.9166], ["O", 0.3853, 0.3271, 0.6898], ["O", 0.8522, 0.2997, 0.5896], ["O", 0.5607, 0.782, 0.4501], ["O", 0.6616, 0.286, 0.5665], ["Nb", 0.0368, 0.033, 0.9313], ["O", 0.5748, 0.1887, 0.7161], ["O", 0.2239, 0.0496, 0.7935], ["Nb", 0.2256, 0.2326, 0.9376], ["Nb", 0.8723, 0.4515, 0.4774], ["O", 0.773, 0.4777, 0.8019], ["O", 0.567, 0.5283, 0.7704], ["O", 0.6613, 0.2363, 0.9131], ["Nb", 0.0466, 0.5287, 0.7275], ["O", 0.684, 0.9012, 0.8945], ["O", 0.8342, 0.5989, 0.487], ["O", 0.3526, 0.1296, 0.937], ["Nb", 0.0473, 0.4853, 0.9479], ["O", 0.3914, 0.2926, 0.8254], ["O", 0.9962, 0.5524, 0.6017], ["O", 0.1457, 0.6087, 0.751], ["O", 0.0624, 0.4167, 0.7714], ["Nb", 0.6691, 0.5975, 0.9264], ["O", 0.7359, 0.8101, 0.5191], ["Nb", 0.1269, 0.1422, 0.7758], ["O", 0.8855, 0.695, 0.5563], ["Nb", 0.3362, 0.9652, 0.9234], ["O", 0.7686, 0.3967, 0.7421], ["O", 0.6765, 0.9345, 0.4643], ["O", 0.7516, 0.0844, 0.5004], ["O", 0.8213, 0.5266, 0.6511], ["O", 0.7453, 0.0919, 0.609], ["Y", 0.7419, 0.3664, 0.8515], ["O", 0.9959, 0.6292, 0.6902], ["O", 0.5257, 0.8998, 0.8496], ["Nb", 0.87, 0.6086, 0.5977], ["O", 0.0363, 0.9141, 0.9626], ["Nb", 0.6063, 0.1891, 0.771], ["O", 0.1036, 0.899, 0.8425], ["O", 0.7964, 0.7257, 0.9175], ["O", 0.6162, 0.2053, 0.4518], ["O", 0.0127, 0.0467, 0.7632], ["Nb", 0.5391, 0.2905, 0.6831], ["O", 0.9314, 0.94, 0.9028], ["O", 0.7689, 0.5054, 0.5752], ["O", 0.586, 0.1109, 0.9718], ["Nb", 0.5925, 0.0746, 0.4873], ["O", 0.7786, 0.5416, 0.8768], ["O", 0.8625, 0.2866, 0.8954], ["O", 0.1509, 0.1271, 0.9682], ["O", 0.8466, 0.7263, 0.6348], ["Nb", 0.4821, 0.0395, 0.8415], ["O", 0.75, 0.5845, 0.7102], ["O", 0.8143, 0.8629, 0.9737], ["Nb", 0.4879, 0.2995, 0.472], ["Nb", 0.8536, 0.666, 0.6795], ["O", 0.5048, 0.1892, 0.5076], ["O", 0.2438, 0.7233, 0.4585], ["Y", 0.2013, 0.5171, 0.8], ["O", 0.4476, 0.5907, 0.4531], ["O", 0.3447, 0.0385, 0.8626], ["Nb", 0.0564, 0.7662, 0.83], ["O", 0.9828, 0.7677, 0.7854], ["O", 0.207, 0.2268, 0.7403], ["O", 0.9824, 0.6367, 0.9451], ["Nb", 0.8478, 0.7927, 0.7623], ["Nb", 0.4036, 0.7355, 0.4602], ["O", 0.6265, 0.6271, 0.9716], ["O", 0.1751, 0.4023, 0.8454], ["O", 0.0077, 0.4954, 0.4551]]}, "definitions": "The barrier for holes is the channel's valence edge less the insulator's, and that for electrons is the insulator's conduction edge less the channel's. By our own rule, the glass's valence edge passes over one filled level for every 20 anions, which in oxides usually puts it 0.2 to 0.7 eV under the highest, and with nitrogen can put it further. Its conduction edge passes over up to as many empty levels that are spread over fewer than ten atoms.", "run_times": ["r²SCAN and HSE06 on the channel's crystal in our DFT code (8 atoms): 52 s on 16 vCPUs (AMD EPYC).", "melt, quench and vibrations of the glass with PET-MAD, 6 runs (102 atoms): 856 to 2,174 s each on 4 vCPUs (AMD EPYC, Intel Xeon).", "r²SCAN relaxation of the glass in our DFT code, 6 runs (102 atoms): 284 to 1,594 s each on 16 vCPUs (Intel Xeon).", "levels of the glass in our DFT code, once with HSE06 and twice with dielectric-dependent PBE0, 6 runs (102 atoms): 407 to 1,125 s each on 16 vCPUs (AMD EPYC, Intel Xeon).", "melt and quench of the insulator on the channel with PET-MAD, 10 runs (243 atoms): 661 to 1,520 s each on 16 vCPUs (AMD EPYC, Intel Xeon).", "r²SCAN relaxation of the stack in our DFT code, 10 runs (243 atoms): 390 to 899 s each on 16 vCPUs (AMD EPYC, Intel Xeon)."]}